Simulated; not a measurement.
{"fragment": "MoOCl4", "formula": "MoOCl4", "face": "Mo(321)", "about": "Part of a network of reactions for the thermal atomic layer deposition of Mo on itself. The slab was cut from the crystal at rev-vdW-DF2's lattice (a = 3.149 Å), and is 8.2 Å thick, with its lowest 45% of atoms held. It has narrow (110) terraces, between close-packed steps. In rev-vdW-DF2's tests of this slab with Cl, CO and an adatom, a finer k-mesh than the energies' moved an energy of adsorption by up to 0.02 eV (0.9%), a wider cell (where the site was the same) by 0.010 eV (0.5%), and more held layers by 0.007 eV (0.4%), where the percentages are of those energies' mean size.", "method": "Plane-wave PAW DFT. rev-vdW-DF2 made the structures and vibrations, from starts that learned potentials proposed, and r²SCAN+rVV10, optB88-vdW and RPBE are single points on those structures. optB88-vdW is close kin to rev-vdW-DF2, so their agreement shows little, and RPBE has no dispersion, so it binds large fragments too weakly. A star marks what is adsorbed. Each fragment is alone in its cell on a clean face, where a film that grows is crowded and rough. Energies are electronic, with no zero-point energy unless they say so. The slab is Mo66, with its lowest 30 atoms held, in a cell of 1.11 nm² by 25 Å, with a dipole correction. Its k-mesh is 2×2 shifted for structures and 3×3 for energies, which are extrapolated from a Gaussian smearing of 0.2 eV. Each energy had a search for lower electronic states. rev-vdW-DF2's also tested for a magnet, and the other methods have spin only where it found one. Free molecules and solids were relaxed in rev-vdW-DF2 too, in cells and meshes of their own, and each method has one cutoff for them and the slab. Atoms count as bonded within 1.22 times the sum of their covalent radii plus 0.1 Å, and hollows of different stacking aren't told apart. Wavenumbers are with the slab held still, so by the reduced mass the stretch of a bond to one of its atoms is too low, by up to about half where that atom is much the lighter.", "search": "The learned potential PET-MAD relaxed 64 starts, which were made by bringing the free molecule down onto the face, and as that could put its centre on the slab, 48 more that were docked. It then tried 32 changes to the lowest. Another learned potential relaxed 96 more starts. DFT relaxed 2 of the proposed structures.", "known_errors": ["Against 9 binding energies of H, O and small molecules on Ru, Rh and Ir, derived from measurements, the mean absolute error was 0.33 eV (29% of the mean size) in rev-vdW-DF2, 0.49 (43%) in r²SCAN+rVV10, 0.33 (29%) in optB88-vdW and 0.29 (25%) in RPBE. In rev-vdW-DF2, all of them were too strong. RPBE's error is mostly that of NH₃ and two alkanes, which it binds too weakly or not at all. In rev-vdW-DF2, 7 differences between them of over 0.2 eV (0.61 on average) were 25% off, and 100% had the right sign. So rev-vdW-DF2 missed our pass mark (0.2 eV and 25%, with differences under 50% off and 85% right in sign). Trends between faces are barely tested. No measured case had a halogen, a precursor or a large ligand, or was on Mo or a compound.", "In all 26 whole reactions that were checked against tabulated enthalpies (of metal halides, carbonyls and RuO₄), all four methods put the way from the gaseous precursor to the film too far uphill, by a mean 1.6 to 1.9 eV a molecule (47% to 57% of the mean size). Their spread doesn't show this error, and how it's shared among the steps is unknown.", "A random 75 early fragments were searched again, about three times as hard and from another seed. In rev-vdW-DF2 that found a state over 0.1 eV lower (3% of a mean formation energy) in 6 of them, by at most 0.8 eV. The larger ones among them had had about 50 to 65 starts on PET-MAD, where later ones have 112."], "first_starts_that_became_something_else_on_PET-MAD": {"MoOCl3* + Cl*": 20, "MoOCl2* + 2 Cl*": 15, "MoOCl* + 3 Cl*": 14, "MoO* + 4 Cl*": 1}, "adsorption_energy_eV": {"reaction": "MoOCl4(g) → MoOCl4*", "rev-vdW-DF2": -6.87, "r²SCAN+rVV10": -7.59, "optB88-vdW": -6.79, "RPBE": -4.65, "range": "2.94 eV, 45% of their mean size (0.80 eV without RPBE)", "signs": "agree"}, "formation_energy_eV": {"reaction": "Mo(solid) + 4 HCl(g) + H2O(g) → MoOCl4* + 3 H2(g)", "rev-vdW-DF2": -7.66, "r²SCAN+rVV10": -8.28, "optB88-vdW": -7.94, "RPBE": -5.33, "range": "2.95 eV, 40% of their mean size (0.62 eV without RPBE)", "signs": "agree"}, "desorption": {"about": "Whole, by detailed balance with an ideal gas, assuming that every collision sticks with no barrier, on 15 sites a nm². It may react sooner. The adsorbate's atoms vibrate harmonically on a rigid slab, with imaginary modes and those under 50 cm⁻¹ raised to that, which understates the entropy of what is loosely bound.", "°C": [200, 300, 400], "rev-vdW-DF2_zero_point_change_on_adsorbing_eV": 0.0, "free_energy_of_adsorption_at_10_Pa_eV": {"rev-vdW-DF2": [-5.48, -5.2, -4.93], "r²SCAN+rVV10": [-6.21, -5.93, -5.65], "optB88-vdW": [-5.4, -5.13, -4.85], "RPBE": [-3.26, -2.99, -2.71]}, "log10_rate_constant_per_s": {"rev-vdW-DF2": [-54.7, -42.1, -33.3], "r²SCAN+rVV10": [-62.4, -48.5, -38.7], "optB88-vdW": [-53.9, -41.4, -32.7], "RPBE": [-31.1, -22.6, -16.7], "range": [31.3, 25.9, 22.0], "range_without_RPBE": [8.5, 7.1, 6.0]}}, "in_rev-vdW-DF2": {"bonded": "Mo to 4 Mo; Cl to 2 Mo (×3); O to 3 Mo", "bonds_to_the_slab_Å": {"Mo1–Mo(s)": [2.57, 2.75, 2.96, 3.14], "Cl2–Mo(s)": [2.45, 2.6], "Cl3–Mo(s)": [2.46, 2.69], "Cl5–Mo(s)": [2.41, 2.66], "O6–Mo(s)": [2.04, 2.13, 2.23]}, "own_bonds_Å": {"Mo1–Cl2": 2.67, "Mo1–Cl3": 2.52, "Mo1–Cl4": 2.37, "Mo1–Cl5": 2.58, "Mo1–O6": 1.98}, "bader_charge_e": -2.13, "bader_charges_e": {"Mo1": 1.2, "Cl2": -0.57, "Cl3": -0.57, "Cl4": -0.53, "Cl5": -0.54, "O6": -1.12}, "work_function_eV": {"clean": 4.45, "with_it": 5.16}, "d_band_centre_of_the_bonded_atoms_when_clean_eV": -0.19, "largest_move_of_a_slab_atom_Å": 0.17, "wavenumbers_cm-1": "57 66 73 84 108 131 138 164 175 188 231 253 261 269 274 330 374 602", "poses_and_their_eV_above_it_on_the_structures_mesh": [["Mo to 4 Mo; Cl to 2 Mo (×3); O to 3 Mo", 0.0], ["Mo to 4 Mo; Cl to 2 Mo (×2); Cl to 3 Mo; O to 3 Mo", 0.66]], "structure_Å": "Mo1 0.00 0.00 1.27; Cl2 0.04 -2.53 2.13; Cl3 2.52 0.05 1.43; Cl4 0.35 0.58 3.53; Cl5 -2.40 -0.26 2.15; O6 -0.43 1.72 0.38; Mo(s) 0.51 -1.06 -1.45; Mo(s) -1.50 0.85 -1.36; Mo(s) 1.41 1.38 -0.64; Mo(s) -1.49 -1.78 0.17; Mo(s) 0.53 -3.73 0.05; Mo(s) 3.50 -0.49 -0.76; Mo(s) -3.55 0.06 0.06; Mo(s) -0.54 3.45 -0.68"}, "run_times": ["a search for a fragment's poses with the learned potential PET-MAD (72 atoms): 441 s on 16 vCPUs (AMD EPYC).", "relaxations with a learned potential, and not DFT (72 atoms): 12 s on one shared H100.", "rev-vdW-DF2 relaxation of a slab, 3 runs (66 to 72 atoms): 29 to 199 s each on 16 vCPUs (AMD EPYC).", "rev-vdW-DF2 single point on a slab, with a search for lower electronic states, 3 runs (66 to 72 atoms): 16 to 560 s each on 16 vCPUs (AMD EPYC, Intel Xeon).", "r²SCAN+rVV10 single point on a slab, with a search for lower electronic states, 2 runs (66 to 72 atoms): 117 to 212 s each on 16 vCPUs (AMD EPYC).", "optB88-vdW single point on a slab, with a search for lower electronic states, 2 runs (66 to 72 atoms): 36 to 87 s each on 16 vCPUs (AMD EPYC).", "RPBE single point on a slab, with a search for lower electronic states, 2 runs (66 to 72 atoms): 34 to 59 s each on 16 vCPUs (AMD EPYC).", "rev-vdW-DF2 force constants of an adsorbate by finite differences in the DFT code (72 atoms): 753 s on 16 vCPUs (AMD EPYC)."]}